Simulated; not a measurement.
{"formula": "CaFeSi2O6", "space_group": "C2/c", "property": "effective masses", "method": {"name": "r²SCAN+U without spin–orbit coupling or phonons, as the bare bands' conductivity masses, averaged over each edge's carriers at 300 K", "program": "The DFT code and BoltzTraP2 26.3.1"}, "notes": ["A carrier's mass is the harmonic mean over directions.", "The distance to the next band is the least at one k-point, among the states within 0.1 eV of the edge.", "The moments are held in their order, which a real crystal may have lost at 300 K. Another order, even of nearly the same energy, can halve or double a heavy mass.", "Values are capped at 50 mₑ. A heavier mass is only rough, and the interpolation's noise can make it far too light.", "These masses can depend strongly on the U, and with the same U two codes differed by a quarter in one of our tests. Real carriers in such a crystal may hop as small polarons, which are left out.", "The remaining notes are on the crystal's structure and ground state.", "In our tests on oxides, the gap in r²SCAN with a U missed measured ones by 0.5 eV on average, and was about as often too wide as too narrow.", "r²SCAN+U can choose the wrong magnetic order, or give one to a crystal that really has none."], "caution": "Some of these results are doubtful; see the notes after them.", "values": {"electron_mass_mₑ": 9.3, "electron_masses_by_direction_mₑ": {"along c": 5.5, "along b": 13, "normal to the bc plane": 15}, "electron_density_of_states_mass_mₑ": 4.3, "effective_density_of_conduction_states_at_300_K_per_cm3": 2.3e+20, "distance_to_the_next_conduction_band_of_its_spin_eV": 0.0, "hole_mass_mₑ": 15, "hole_masses_by_direction_mₑ": {"along c": 5.4, "along b": "over 50", "normal to the bc plane": "over 50"}, "hole_density_of_states_mass_mₑ": 11, "effective_density_of_valence_states_at_300_K_per_cm3": 8.7e+20, "distance_to_the_next_valence_band_of_its_spin_eV": 0.14}, "structure": {"cell": {"a": 9.85, "b": 9.031, "c": 5.256, "beta": 104.67}, "sites": [["Ca", "4e", 0, 0.1999, 0.25], ["Fe", "4e", 0, 0.5911, 0.25], ["Si", "8f", 0.2118, 0.0927, 0.7658], ["O", "8f", 0.1199, 0.4085, 0.1545], ["O", "8f", 0.1359, 0.2461, 0.6751], ["O", "8f", 0.15, 0.0199, 0.0061]], "relaxed_in": "r²SCAN+U (U = 2.5 eV on Fe)", "starting_structure": "a measured one from the Crystallography Open Database"}, "ground_state": {"method": "r²SCAN+U", "program": "dft", "energy_above_hull_meV_per_atom": 0, "magnetic_order": "antiferromagnetic"}, "notes_on_the_results": {"notes": ["Holes: 5.40 mₑ along c, 87 along b and 2000 normal to the bc plane, with a harmonic mean of 15.2. Their density-of-states mass, with all bands and valleys, is 10.6 mₑ. At the edge's own wavevector, the next band of its spin lies 0.29 eV lower. Among the states within 0.1 eV of the edge, that vertical distance falls to about 0.14 eV.", "The magnetic cell is twice as large as the crystal's primitive cell. That folds the bands, so the next band can be the same one, brought from another wavevector."], "on_the_method": {"known_error": "We have no test on magnets or on bands as narrow as its electrons' and holes', whose masses depend strongly on the functional and the U, and whose real carriers often hop as small polarons."}}, "run_times": {"this_property": ["r²SCAN+U single point with band energies, 6 runs (40 atoms, 90 k-points, spin-polarised): from 68 s (bands at 44 k-points) to 3.6 min (bands at 320 k-points) on 16 vCPUs (AMD EPYC), summing to 12 min.", "BoltzTraP2, band interpolation and Boltzmann transport (40 atoms, 14 bands, 425 irreducible k-points): 17 s on 4 vCPUs (Intel Xeon).", "Together these used 3.3 vCPU-hours."]}}